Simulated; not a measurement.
{"series": "A free film of a compound in the phase monoclinic (P2₁/c) with (-101) faces, 8 layers of cations thick, at its crystal's own lattice, with 3 × (HCl taken up) on each face of the cell", "what_changes": "the compound", "about": "These values are gathered from the members' own records, and the series may have further members that aren't given here. A pair of members is compared in the methods that have both. The methods disagree on it if two put it in opposite orders, each by more than any stated margin, and it's otherwise too close to tell if one is within that margin. Signs are counted likewise. A percentage is null where the mean size is within the margin. Agreement between methods doesn't show that they're right.", "quantities": [{"quantity": "the mean surface energy of its two faces, against free HCl at 0 K, in J/m²", "methods_and_checks": ["Single points, in VASP unless another code is named, on r²SCAN+rVV10 structures that the learned potential PET-MAD searched, at 0 K with static nuclei. One-shot HSE06 is HSE06's energy and levels on r²SCAN+rVV10's orbitals, without self-consistency. It hasn't been checked against measurements. A search with twice the effort, from another seed, found a lower form, by over 0.02 J/m², in 3 of 34 films with an ending or moved ions that keep their phase. The largest gain was 0.09 J/m², or 8% of their mean surface energy. The records give the forms so found, but a film with no such start may have missed as much."], "members": [{"member": "HfO2", "note": "Some of its molecules are on no cation, and its levels depend on how those are turned, so they aren't compared.", "r²SCAN+rVV10": -0.144, "r²SCAN": -0.163, "PBEsol": -0.192, "LDA": -0.386, "one-shot HSE06": -0.126}, {"member": "ZrO2", "r²SCAN+rVV10": -0.339, "r²SCAN": -0.304, "PBEsol": -0.368, "LDA": -0.651, "one-shot HSE06": -0.218}, {"member": "Hf0.5Zr0.5O2", "r²SCAN+rVV10": -0.258, "r²SCAN": -0.224, "PBEsol": -0.315, "LDA": -0.608, "one-shot HSE06": -0.154}], "agreement": {"margin": 0.02, "all methods": {"on_each_member's_sign": {"agree": 3, "disagree": 0}, "on_each_pair's_order": {"agree": 3, "disagree": 0}}, "r²SCAN against r²SCAN+rVV10": {"on_each_member's_sign": {"agree": 3, "disagree": 0}, "on_each_pair's_order": {"agree": 3, "disagree": 0}, "mean_difference": 0.0167, "mean_absolute_difference_as_percent_of_the_mean_size": 11.9, "mean_absolute_difference_in_changes_between_members_as_percent_of_their_mean_size": 27.7}, "PBEsol against r²SCAN+rVV10": {"on_each_member's_sign": {"agree": 3, "disagree": 0}, "on_each_pair's_order": {"agree": 3, "disagree": 0}, "mean_difference": -0.0447, "mean_absolute_difference_as_percent_of_the_mean_size": 18.1, "mean_absolute_difference_in_changes_between_members_as_percent_of_their_mean_size": 14.4}, "LDA against r²SCAN+rVV10": {"on_each_member's_sign": {"agree": 3, "disagree": 0}, "on_each_pair's_order": {"agree": 3, "disagree": 0}, "mean_difference": -0.301, "mean_absolute_difference_as_percent_of_the_mean_size": 122.0, "mean_absolute_difference_in_changes_between_members_as_percent_of_their_mean_size": 55.4}, "one-shot HSE06 against r²SCAN+rVV10": {"on_each_member's_sign": {"agree": 3, "disagree": 0}, "on_each_pair's_order": {"agree": 3, "disagree": 0}, "mean_difference": 0.081, "mean_absolute_difference_as_percent_of_the_mean_size": 32.8, "mean_absolute_difference_in_changes_between_members_as_percent_of_their_mean_size": 52.8}}}, {"quantity": "the film's energy over the compound's usual crystal, against free HCl at 0 K, in meV per cation", "methods_and_checks": ["Single points, in VASP unless another code is named, on r²SCAN+rVV10 structures that the learned potential PET-MAD searched, at 0 K with static nuclei. One-shot HSE06 is HSE06's energy and levels on r²SCAN+rVV10's orbitals, without self-consistency. It hasn't been checked against measurements. A search with twice the effort, from another seed, found a lower form, by over 0.02 J/m², in 3 of 34 films with an ending or moved ions that keep their phase. The largest gain was 0.09 J/m², or 8% of their mean surface energy. The records give the forms so found, but a film with no such start may have missed as much."], "members": [{"member": "HfO2", "note": "Some of its molecules are on no cation, and its levels depend on how those are turned, so they aren't compared.", "r²SCAN+rVV10": -39.1, "r²SCAN": -44.1, "PBEsol": -51.9, "LDA": -104.4, "one-shot HSE06": -34.0}, {"member": "ZrO2", "r²SCAN+rVV10": -93.5, "r²SCAN": -83.9, "PBEsol": -101.6, "LDA": -179.6, "one-shot HSE06": -60.1}, {"member": "Hf0.5Zr0.5O2", "r²SCAN+rVV10": -70.4, "r²SCAN": -61.3, "PBEsol": -86.1, "LDA": -166.3, "one-shot HSE06": -42.1}], "agreement": {"margin": 3.0, "all methods": {"on_each_member's_sign": {"agree": 3, "disagree": 0}, "on_each_pair's_order": {"agree": 3, "disagree": 0}}, "r²SCAN against r²SCAN+rVV10": {"on_each_member's_sign": {"agree": 3, "disagree": 0}, "on_each_pair's_order": {"agree": 3, "disagree": 0}, "mean_difference": 4.57, "mean_absolute_difference_as_percent_of_the_mean_size": 11.7, "mean_absolute_difference_in_changes_between_members_as_percent_of_their_mean_size": 26.8}, "PBEsol against r²SCAN+rVV10": {"on_each_member's_sign": {"agree": 3, "disagree": 0}, "on_each_pair's_order": {"agree": 3, "disagree": 0}, "mean_difference": -12.2, "mean_absolute_difference_as_percent_of_the_mean_size": 18.0, "mean_absolute_difference_in_changes_between_members_as_percent_of_their_mean_size": 14.0}, "LDA against r²SCAN+rVV10": {"on_each_member's_sign": {"agree": 3, "disagree": 0}, "on_each_pair's_order": {"agree": 3, "disagree": 0}, "mean_difference": -82.4, "mean_absolute_difference_as_percent_of_the_mean_size": 121.8, "mean_absolute_difference_in_changes_between_members_as_percent_of_their_mean_size": 56.2}, "one-shot HSE06 against r²SCAN+rVV10": {"on_each_member's_sign": {"agree": 3, "disagree": 0}, "on_each_pair's_order": {"agree": 3, "disagree": 0}, "mean_difference": 22.3, "mean_absolute_difference_as_percent_of_the_mean_size": 32.9, "mean_absolute_difference_in_changes_between_members_as_percent_of_their_mean_size": 52.0}}}, {"quantity": "the film's gap, in eV", "methods_and_checks": ["Single points, in VASP unless another code is named, on r²SCAN+rVV10 structures that the learned potential PET-MAD searched, at 0 K with static nuclei. One-shot HSE06 is HSE06's energy and levels on r²SCAN+rVV10's orbitals, without self-consistency. The crystals' ionisation energies in HSE06, one-shot or self-consistent, against 9 from photoemission on oxides and GaN: 7% off on average (our mark is 10%), and 3 are too large in size; the changes between them are 71% off (mark 50%), and 24 of 27 go the right way. This missed our marks. A search with twice the effort, from another seed, found a lower form, by over 0.02 J/m², in 3 of 34 films with an ending or moved ions that keep their phase. The largest gain was 0.09 J/m², or 8% of their mean surface energy. The records give the forms so found, but a film with no such start may have missed as much. With hydrogen on the faces, the levels depend on which of several nearly tied arrangements is lowest. In 33 of our first 94 watered films with several forms, those within 0.1 eV of each other differed by over 0.5 eV in the vacuum's step, and by up to 1.9 eV, or 30% of an ionisation energy. One-shot gaps are wider than self-consistent ones by 10% in TiO2, 32% in CeO2, and within 5% of them in our other compounds that had both."], "members": [{"member": "HfO2", "note": "Some of its molecules are on no cation, and its levels depend on how those are turned, so they aren't compared."}, {"member": "ZrO2", "r²SCAN+rVV10": 3.63, "one-shot HSE06": 4.74}, {"member": "Hf0.5Zr0.5O2", "r²SCAN+rVV10": 3.72, "one-shot HSE06": 4.84}], "agreement": {"margin": 0.05, "one-shot HSE06 against r²SCAN+rVV10": {"on_each_member's_sign": {"agree": 2, "disagree": 0}, "on_each_pair's_order": {"agree": 1, "disagree": 0}, "mean_difference": 1.11, "mean_absolute_difference_as_percent_of_the_mean_size": 30.3, "mean_absolute_difference_in_changes_between_members_as_percent_of_their_mean_size": 11.1}}}, {"quantity": "the crystal's ionisation energy through the film's faces, as their mean, in eV", "methods_and_checks": ["Single points, in VASP unless another code is named, on r²SCAN+rVV10 structures that the learned potential PET-MAD searched, at 0 K with static nuclei. One-shot HSE06 is HSE06's energy and levels on r²SCAN+rVV10's orbitals, without self-consistency. The crystals' ionisation energies in HSE06, one-shot or self-consistent, against 9 from photoemission on oxides and GaN: 7% off on average (our mark is 10%), and 3 are too large in size; the changes between them are 71% off (mark 50%), and 24 of 27 go the right way. This missed our marks. A search with twice the effort, from another seed, found a lower form, by over 0.02 J/m², in 3 of 34 films with an ending or moved ions that keep their phase. The largest gain was 0.09 J/m², or 8% of their mean surface energy. The records give the forms so found, but a film with no such start may have missed as much. With hydrogen on the faces, the levels depend on which of several nearly tied arrangements is lowest. In 33 of our first 94 watered films with several forms, those within 0.1 eV of each other differed by over 0.5 eV in the vacuum's step, and by up to 1.9 eV, or 30% of an ionisation energy. One-shot gaps are wider than self-consistent ones by 10% in TiO2, 32% in CeO2, and within 5% of them in our other compounds that had both."], "members": [{"member": "HfO2", "note": "Some of its molecules are on no cation, and its levels depend on how those are turned, so they aren't compared."}, {"member": "ZrO2", "r²SCAN+rVV10": 8.49, "one-shot HSE06": 9.22}, {"member": "Hf0.5Zr0.5O2", "r²SCAN+rVV10": 8.44, "one-shot HSE06": 9.18}], "agreement": {"margin": 0.05, "one-shot HSE06 against r²SCAN+rVV10": {"on_each_member's_sign": {"agree": 2, "disagree": 0}, "on_each_pair's_order": {"agree": 0, "disagree": 0, "too_close_to_tell": 1}, "mean_difference": 0.735, "mean_absolute_difference_as_percent_of_the_mean_size": 8.7, "mean_absolute_difference_in_changes_between_members_as_percent_of_their_mean_size": 20.0}}}, {"quantity": "the energy of the change from the bare film, against free HCl at 0 K, in eV for each (HCl taken up)", "methods_and_checks": ["Single points, in VASP unless another code is named, on r²SCAN+rVV10 structures that the learned potential PET-MAD searched, at 0 K with static nuclei. One-shot HSE06 is HSE06's energy and levels on r²SCAN+rVV10's orbitals, without self-consistency. It hasn't been checked against measurements. A search with twice the effort, from another seed, found a lower form, by over 0.02 J/m², in 3 of 34 films with an ending or moved ions that keep their phase. The largest gain was 0.09 J/m², or 8% of their mean surface energy. The records give the forms so found, but a film with no such start may have missed as much."], "members": [{"member": "HfO2", "note": "Some of its molecules are on no cation, and its levels depend on how those are turned, so they aren't compared.", "r²SCAN+rVV10": -1.44, "r²SCAN": -1.283, "PBEsol": -1.218, "LDA": -1.515, "one-shot HSE06": -1.153}, {"member": "ZrO2", "r²SCAN+rVV10": -1.467, "r²SCAN": -1.302, "PBEsol": -1.258, "LDA": -1.596, "one-shot HSE06": -1.167}, {"member": "Hf0.5Zr0.5O2", "r²SCAN+rVV10": -1.446, "r²SCAN": -1.277, "PBEsol": -1.252, "LDA": -1.594, "one-shot HSE06": -1.143}], "agreement": {"margin": 0.03, "all methods": {"on_each_member's_sign": {"agree": 3, "disagree": 0}, "on_each_pair's_order": {"agree": 0, "disagree": 0, "too_close_to_tell": 3}}, "r²SCAN against r²SCAN+rVV10": {"on_each_member's_sign": {"agree": 3, "disagree": 0}, "on_each_pair's_order": {"agree": 0, "disagree": 0, "too_close_to_tell": 3}, "mean_difference": 0.164, "mean_absolute_difference_as_percent_of_the_mean_size": 11.3, "mean_absolute_difference_in_changes_between_members_as_percent_of_their_mean_size": null}, "PBEsol against r²SCAN+rVV10": {"on_each_member's_sign": {"agree": 3, "disagree": 0}, "on_each_pair's_order": {"agree": 0, "disagree": 0, "too_close_to_tell": 3}, "mean_difference": 0.208, "mean_absolute_difference_as_percent_of_the_mean_size": 14.4, "mean_absolute_difference_in_changes_between_members_as_percent_of_their_mean_size": null}, "LDA against r²SCAN+rVV10": {"on_each_member's_sign": {"agree": 3, "disagree": 0}, "on_each_pair's_order": {"agree": 0, "disagree": 0, "too_close_to_tell": 3}, "mean_difference": -0.117, "mean_absolute_difference_as_percent_of_the_mean_size": 8.1, "mean_absolute_difference_in_changes_between_members_as_percent_of_their_mean_size": null}, "one-shot HSE06 against r²SCAN+rVV10": {"on_each_member's_sign": {"agree": 3, "disagree": 0}, "on_each_pair's_order": {"agree": 0, "disagree": 0, "too_close_to_tell": 3}, "mean_difference": 0.297, "mean_absolute_difference_as_percent_of_the_mean_size": 20.4, "mean_absolute_difference_in_changes_between_members_as_percent_of_their_mean_size": null}}}, {"quantity": "the mean surface stress, in N/m", "methods_and_checks": ["Single points, in VASP unless another code is named, on r²SCAN+rVV10 structures that the learned potential PET-MAD searched, at 0 K with static nuclei. One-shot HSE06 is HSE06's energy and levels on r²SCAN+rVV10's orbitals, without self-consistency. It hasn't been checked against measurements. A search with twice the effort, from another seed, found a lower form, by over 0.02 J/m², in 3 of 34 films with an ending or moved ions that keep their phase. The largest gain was 0.09 J/m², or 8% of their mean surface energy. The records give the forms so found, but a film with no such start may have missed as much."], "members": [{"member": "HfO2", "note": "Some of its molecules are on no cation, and its levels depend on how those are turned, so they aren't compared.", "r²SCAN+rVV10": 0.22}, {"member": "ZrO2", "r²SCAN+rVV10": -1.34}, {"member": "Hf0.5Zr0.5O2", "r²SCAN+rVV10": -1.63}]}]}